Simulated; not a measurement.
{"material": "amorphous SiO₂/largely crystalline HfO₂ with an oxide layer of La, at 3.6×10¹⁴ cations/cm²", "family": "thinner and thicker dipole layers between amorphous silica and largely crystalline hafnia", "design": {"dopant": "La", "codopant": null, "share": 50, "cations": 4}, "added_cations_1e14_per_cm2": {"La": 3.63}, "method": "Learned potentials made this structure. NEP89 quenched the two films, and PET-MAD relaxed them, and then, with every mass set to 25 u, melted the middle of the stack at 5000 K, held it at 3200 K for 4.5 ps, cooled it to 1400 K in 9 ps and then to 100 K, and relaxed it. r²SCAN at 500 eV (PAW, Γ point, dipole correction) then relaxed it for up to 12 steps, towards 0.12 eV/Å. Atoms tagged 0 stayed where the potentials put them, and those tagged 2 moved as one body. The undoped stacks' and crystalline oxides' values were calculated beforehand in the DFT code, with the same PAW files. A threshold shift is the vacuum step of a blank, which is the same stack with a layer of HfO₂, less this stack's. The blank's layer has as many cations as this one. What HSE06 adds to the blank is taken from a blank with eight. No cell was tested for whether bonds still join the silica to the hafnia.", "check_against_measurements": "At this dose the method failed its check. With La, Al and Y, mean shifts from the blank were 0.165 V off, where predicting no shift gives 0.166, though the three came out in the measured order. From the stack with no layer, which wasn't the check's zero, they were 0.05 V off. The measured values were interpolated or scaled from other doses, and the other elements and quantities are unchecked at this one. Measured with La alone, in other stacks: −55 mV for each 10¹⁴/cm² (Suarez-Segovia et al., IEEE Electron Device Letters), and −0.35 V from a cap of unknown dose (Sato et al., VLSI Symposium 2008).", "limits": "There is no silicon channel, gate metal or fixed charge, and the layer was put at the interface by hand. The potentials have no explicit long-range electrostatics. PET-MAD's energies favour large dipoles more than r²SCAN's do, so it probably exaggerates differences between layers. The slab's free faces can set its gap. The melt's height is fixed by an assumed volume for each oxide, which the added thickness mostly repeats.", "note": "This is one small glass. Its step scatters from glass to glass by 0.6 to 1.2 V, depending on the layer, so only the mean of many is a prediction. A state's shares are as the DFT code divides it among the atoms, and another division would give other shares.", "zero_of_the_shifts": "The blank only adds HfO₂ to HfO₂, which should shift nothing, yet its vacuum step lies 0.21 ± 0.05 V from that of the stack with no layer, for an unknown cause. So the zero of these shifts is unsure by about that much, and those from the blank were mostly more negative than the measured ones.", "threshold_shift_of_all_cells_V": {"mean": -0.358, "standard_error": 0.069, "cells": 128, "mean_from_the_stack_with_no_layer": -0.145}, "r2SCAN": {"vacuum_step_hafnia_less_silica_eV": -1.131, "slab_gap_eV": 4.141, "highest_filled_state_shares": {"O": 0.96, "Si": 0.0, "Hf": 0.04, "La": 0.0}, "lowest_empty_state_shares": {"O": 0.44, "Si": 0.01, "Hf": 0.46, "La": 0.09}, "threshold_shift_V": 0.37, "largest_force_left_eV_per_angstrom": 0.45, "dopants": {"La": {"effective_coordination_number": 4.6, "oxygen_bond_angstrom": 2.387, "share_of_its_oxygens_on_Si": 0.68, "share_of_its_oxygens_on_Hf": 0.47}}, "Si_O_Si_bridges": 40, "oxygens_on_one_Si": 16, "O_O_bonds": 0}, "structure_from_the_learned_potentials": {"cell_angstrom": [10.5, 10.5, 28.0], "elements": "O Si O O O Si Si Si Si O O Si O O Si O O Si O O O Si O O O O O Si Si Si O O O O O Si O Si O Si O O O Si Si O O O Si Si O O Si O Si O O O O O O Si O O Si O O O O O O Si Hf O O Hf O Hf O Hf O O Hf O Hf O O O O O Hf Hf Hf O O Hf O O O Hf O Hf O Hf O O O O Hf Hf Hf Hf O Hf O O O Hf O O O O O Hf O Hf O O O O Hf O O O O Hf O O O O O Hf O O O O O La La La O O O La", "tags": "0001011010000111101011011110001101000101110000011001111010000110010101112222112111222211111122212211222211112211122221122121221111122111212222111111111111", "positions_angstrom": [[9.705, 2.914, 5.305], [5.353, 4.503, 6.715], [2.316, 9.972, 5.829], [4.58, 1.613, 11.988], [0.91, 6.389, 7.645], [9.492, 5.465, 11.769], [5.061, 0.049, 11.763], [0.956, 6.766, 6.046], [0.223, 7.174, 15.682], [6.154, 0.969, 7.911], [7.594, 1.298, 5.743], [10.492, 2.656, 8.455], [0.578, 3.699, 7.359], [7.592, 8.49, 10.356], [4.785, 1.955, 15.895], [1.439, 7.345, 9.911], [2.337, 9.805, 10.092], [9.18, 1.547, 6.081], [6.716, 0.076, 12.024], [6.654, 5.392, 6.336], [2.272, 2.865, 11.139], [2.183, 8.356, 10.912], [1.204, 1.643, 8.833], [3.399, 7.564, 11.579], [9.706, 3.935, 19.212], [4.265, 9.693, 12.82], [0.584, 4.942, 11.746], [7.882, 5.614, 7.341], [3.874, 9.891, 6.366], [2.011, 6.292, 8.831], [9.438, 6.446, 13.043], [6.433, 6.064, 10.151], [5.508, 2.968, 6.198], [4.411, 8.515, 16.945], [10.183, 0.298, 5.732], [0.75, 9.684, 6.295], [4.953, 0.424, 5.663], [7.761, 7.002, 9.696], [9.308, 1.839, 7.68], [3.92, 2.745, 10.945], [10.418, 0.012, 10.377], [6.534, 3.258, 10.423], [0.666, 5.363, 5.223], [6.073, 1.426, 6.345], [3.725, 6.947, 6.528], [9.153, 5.271, 6.497], [5.13, 4.514, 8.336], [2.114, 4.851, 9.533], [1.232, 3.985, 10.592], [10.303, 4.247, 6.038], [4.221, 5.457, 6.071], [10.35, 3.428, 9.875], [1.122, 0.057, 9.259], [0.685, 0.652, 12.983], [6.339, 4.496, 9.467], [3.804, 10.355, 7.93], [1.099, 8.811, 12.093], [2.442, 7.147, 5.592], [4.506, 8.368, 6.291], [0.769, 9.697, 7.928], [0.193, 8.203, 5.829], [7.598, 9.181, 11.842], [7.009, 8.117, 12.902], [7.91, 7.113, 7.992], [4.909, 0.551, 8.88], [1.59, 6.426, 15.252], [7.689, 4.542, 8.563], [4.223, 1.96, 9.514], [3.37, 6.848, 8.125], [5.136, 10.125, 10.182], [9.039, 6.266, 10.413], [0.044, 10.111, 11.95], [0.888, 6.467, 22.339], [0.879, 2.464, 20.771], [0.887, 4.99, 20.955], [4.386, 1.213, 22.351], [6.88, 4.337, 16.594], [3.174, 9.998, 17.377], [2.637, 5.316, 22.771], [0.736, 3.098, 18.24], [9.044, 6.326, 18.612], [4.456, 4.171, 11.558], [6.135, 3.876, 21.245], [6.137, 0.064, 22.777], [0.884, 1.21, 22.35], [7.883, 10.243, 20.957], [3.944, 3.222, 16.551], [6.475, 6.315, 18.366], [1.478, 5.609, 17.992], [2.727, 8.645, 18.973], [8.235, 7.348, 14.381], [4.442, 2.696, 18.634], [7.886, 6.466, 22.342], [4.382, 7.713, 20.763], [0.886, 10.245, 20.949], [5.898, 5.974, 16.175], [2.634, 2.506, 22.725], [7.881, 2.466, 20.765], [9.056, 9.624, 12.355], [10.226, 10.09, 17.286], [6.138, 7.756, 22.719], [7.885, 1.214, 22.349], [4.386, 10.241, 20.962], [2.636, 3.874, 21.249], [3.667, 0.924, 18.552], [2.626, 3.513, 19.037], [6.195, 3.688, 19.149], [8.561, 0.326, 16.587], [6.135, 9.128, 21.247], [9.635, 9.13, 21.235], [2.738, 5.078, 16.359], [7.889, 4.545, 18.38], [3.817, 0.682, 15.642], [4.386, 6.46, 22.346], [2.629, 7.759, 22.716], [9.628, 2.51, 22.727], [7.881, 7.716, 20.756], [0.425, 6.939, 18.851], [0.391, 7.926, 17.138], [9.637, 5.321, 22.769], [4.385, 4.99, 20.956], [8.506, 2.426, 14.41], [9.636, 7.761, 22.706], [4.5, 7.518, 18.664], [4.382, 2.462, 20.766], [2.634, 9.127, 21.241], [6.777, 5.942, 14.319], [1.509, 10.036, 16.259], [0.462, 1.16, 18.148], [6.089, 8.823, 19.098], [7.714, 7.921, 18.367], [9.637, 0.066, 22.767], [6.136, 5.314, 22.769], [9.524, 8.975, 18.939], [1.235, 3.619, 16.292], [7.661, 2.079, 16.163], [2.631, 0.064, 22.77], [9.031, 3.234, 17.033], [7.885, 4.993, 20.954], [0.888, 7.715, 20.752], [6.132, 2.507, 22.72], [9.634, 3.878, 21.25], [7.352, 7.663, 16.326], [4.229, 5.637, 14.982], [5.874, 2.261, 14.747], [10.044, 8.404, 14.864], [5.819, 1.703, 17.178], [4.887, 6.239, 12.624], [2.328, 9.979, 14.034], [10.043, 4.04, 14.619], [4.158, 5.844, 17.582], [8.672, 4.173, 12.267], [9.518, 6.055, 15.679], [6.96, 2.688, 12.587]]}, "structure_after_r2SCAN": {"cell_angstrom": [10.5, 10.5, 28.0], "elements": "O Si O O O Si Si Si Si O O Si O O Si O O Si O O O Si O O O O O Si Si Si O O O O O Si O Si O Si O O O Si Si O O O Si Si O O Si O Si O O O O O O Si O O Si O O O O O O Si Hf O O Hf O Hf O Hf O O Hf O Hf O O O O O Hf Hf Hf O O Hf O O O Hf O Hf O Hf O O O O Hf Hf Hf Hf O Hf O O O Hf O O O O O Hf O Hf O O O O Hf O O O O Hf O O O O O Hf O O O O O La La La O O O La", "tags": "0001011010000111101011011110001101000101110000011001111010000110010101112222112111222211111122212211222211112211122221122121221111122111212222111111111111", "positions_angstrom": [[9.705, 2.914, 5.305], [5.353, 4.503, 6.715], [2.316, 9.972, 5.829], [4.566, 1.582, 11.96], [0.91, 6.389, 7.645], [9.567, 5.5, 11.676], [5.12, 0.032, 11.725], [0.956, 6.766, 6.046], [0.37, 6.534, 15.378], [6.154, 0.969, 7.911], [7.594, 1.298, 5.743], [10.492, 2.656, 8.455], [0.578, 3.699, 7.359], [7.636, 8.396, 10.428], [5.096, 1.308, 15.66], [1.411, 7.348, 9.908], [2.331, 9.817, 10.07], [9.18, 1.547, 6.081], [6.752, 0.032, 11.982], [6.654, 5.392, 6.336], [2.29, 2.855, 11.141], [2.164, 8.376, 10.901], [1.204, 1.643, 8.833], [3.371, 7.539, 11.511], [9.79, 3.188, 18.877], [4.274, 9.641, 12.703], [0.653, 4.948, 11.715], [7.882, 5.614, 7.341], [3.874, 9.891, 6.366], [2.011, 6.292, 8.831], [9.451, 6.706, 12.697], [6.464, 6.014, 10.172], [5.508, 2.968, 6.198], [4.658, 7.618, 16.594], [10.183, 0.298, 5.732], [0.75, 9.684, 6.295], [4.953, 0.424, 5.663], [7.802, 6.953, 9.689], [9.308, 1.839, 7.68], [3.933, 2.714, 10.903], [10.381, 0.003, 10.34], [6.561, 3.196, 10.369], [0.666, 5.363, 5.223], [6.073, 1.426, 6.345], [3.725, 6.947, 6.528], [9.153, 5.271, 6.497], [5.13, 4.514, 8.336], [2.14, 4.837, 9.497], [1.265, 3.98, 10.562], [10.303, 4.247, 6.038], [4.221, 5.457, 6.071], [10.371, 3.428, 9.872], [1.109, 0.059, 9.251], [0.576, 0.838, 12.87], [6.342, 4.465, 9.457], [3.804, 10.355, 7.93], [1.152, 8.938, 12.108], [2.442, 7.147, 5.592], [4.506, 8.368, 6.291], [0.769, 9.697, 7.928], [0.193, 8.203, 5.829], [7.623, 9.126, 11.902], [7.004, 8.119, 13.0], [7.91, 7.113, 7.992], [4.909, 0.551, 8.88], [1.643, 5.63, 14.911], [7.689, 4.542, 8.563], [4.208, 1.949, 9.48], [3.37, 6.848, 8.125], [5.159, 10.116, 10.15], [9.101, 6.133, 10.238], [0.011, 10.164, 11.923], [1.004, 5.727, 22.009], [0.996, 1.725, 20.441], [1.004, 4.25, 20.625], [4.502, 0.473, 22.022], [7.053, 3.827, 16.216], [3.477, 9.19, 17.003], [2.754, 4.576, 22.442], [0.82, 2.383, 17.835], [9.165, 5.622, 18.24], [4.492, 4.143, 11.449], [6.252, 3.136, 20.915], [6.254, -0.676, 22.448], [1.001, 0.47, 22.021], [8.0, 9.503, 20.627], [4.151, 2.521, 16.241], [6.579, 5.653, 18.08], [1.486, 4.715, 17.635], [2.936, 7.938, 18.638], [8.273, 7.071, 14.243], [4.566, 1.973, 18.339], [8.003, 5.726, 22.012], [4.499, 6.974, 20.434], [1.002, 9.505, 20.62], [5.995, 5.45, 15.914], [2.751, 1.766, 22.396], [7.998, 1.726, 20.436], [9.084, 9.588, 12.385], [10.433, 9.302, 16.82], [6.255, 7.016, 22.389], [8.002, 0.474, 22.02], [4.503, 9.501, 20.633], [2.752, 3.134, 20.92], [3.959, 0.147, 18.16], [2.731, 2.721, 18.695], [6.306, 3.025, 18.821], [8.838, -0.325, 16.07], [6.252, 8.388, 20.917], [9.751, 8.39, 20.906], [2.881, 4.344, 16.04], [7.993, 3.868, 18.029], [4.201, -0.025, 15.444], [4.503, 5.721, 22.017], [2.746, 7.019, 22.387], [9.745, 1.77, 22.398], [7.998, 6.976, 20.427], [0.553, 6.131, 18.524], [0.771, 7.144, 16.868], [9.753, 4.581, 22.439], [4.502, 4.25, 20.626], [8.64, 1.982, 14.001], [9.753, 7.021, 22.377], [4.654, 6.728, 18.392], [4.499, 1.722, 20.436], [2.751, 8.387, 20.912], [6.809, 5.66, 14.03], [1.82, 9.357, 15.889], [0.593, 0.445, 17.671], [6.18, 8.139, 18.809], [7.852, 7.269, 18.155], [9.754, -0.674, 22.437], [6.253, 4.574, 22.44], [9.678, 8.265, 18.545], [1.482, 2.795, 15.85], [7.926, 1.42, 15.752], [2.748, -0.676, 22.44], [9.243, 2.604, 16.635], [8.002, 4.253, 20.624], [1.005, 6.975, 20.423], [6.249, 1.767, 22.391], [9.75, 3.138, 20.921], [7.483, 7.147, 16.165], [4.345, 5.038, 14.725], [6.088, 1.645, 14.457], [10.154, 7.952, 14.92], [6.153, 1.106, 16.902], [4.853, 6.196, 12.528], [2.444, 10.337, 13.854], [10.303, 3.432, 14.237], [4.238, 5.062, 17.346], [8.785, 4.222, 12.279], [9.594, 5.526, 15.187], [6.987, 2.79, 12.554]]}, "run_times": ["melt and quench of 2 cells with the learned potential PET-MAD, 64 runs (154 atoms): 1,943 to 4,357 s each on 4 vCPUs (AMD EPYC, Intel Xeon).", "r²SCAN relaxation, 128 runs (154 atoms): 103 to 865 s each on 16 vCPUs (AMD EPYC, Intel Xeon).", "HSE06 single point, 4 runs (154 atoms): 361 to 417 s each on 16 vCPUs (AMD EPYC)."]}